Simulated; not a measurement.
{"formula": "KMnFeCl6", "space_group": "P312", "property": "refractive index and optical absorption", "method": {"name": "r²SCAN+U+rVV10 by independent particles, moved to HSE06's gap, without excitons, local fields, phonons or spin–orbit coupling", "program": "dft", "known_error": "We have no test on magnets, and in our tests on 54 other crystals with direct gaps over 1.2 eV, it missed the refractive index measured below the gap by 3% on average."}, "notes": ["In a magnet one shift for all transitions is crude, and those within an ion's own shell, which colour many such crystals, are missing.", "The onsets share the error of HSE06's gap. In our tests on 44 magnetic insulators of 3d metals, HSE06 missed the measured gap, mostly an edge of absorption, by 0.7 eV on average, and was usually too wide.", "Coordinates of k are in the reciprocal axes of the conventional cell.", "The remaining notes are on the crystal's structure and ground state.", "In our tests on five chlorides and bromides, the gap in r²SCAN with a U was up to 1.5 eV too narrow.", "r²SCAN+U+rVV10 can choose the wrong magnetic order, or give one to a crystal that really has none."], "values": {"refractive_index_at_long_wavelengths": 1.82, "electronic_permittivity": 3.3, "refractive_index_at_589_nm": 1.95, "refractive_index_at_589_nm_by_polarisation": {"across c": 1.99, "along c": 1.85}, "birefringence_at_long_wavelengths": 0.055, "birefringence_at_589_nm": 0.137, "abbe_number": null, "onset_of_direct_absorption_at_1_per_μm_eV": 2.34, "onset_above_band_gap_eV": 0.04, "onset_of_direct_absorption_at_10_per_μm_eV": 2.42, "direct_absorption_at_589_nm_per_μm": 0, "efficiency_of_an_ideal_solar_cell_0.5_μm_thick_by_direct_absorption_percent": 12.0}, "structure": {"cell": {"a": 6.418, "c": 6.673}, "sites": [["K", "1a", 0, 0, 0], ["Mn", "1d", "1/3", "2/3", 0.5], ["Fe", "1f", "2/3", "1/3", 0.5], ["Cl", "6l", 0.3787, 0.0149, 0.7089]], "relaxed_in": "r²SCAN+U+rVV10 (U = 1.7 eV on Mn and 2.5 eV on Fe)", "starting_structure": "a calculated one from the Alexandria database"}, "ground_state": {"method": "r²SCAN+U+rVV10", "program": "dft", "energy_above_hull_meV_per_atom": 15, "magnetic_order": "ferrimagnetic"}, "notes_on_the_results": {"notes": ["Every transition is moved up by 0.71 eV, which makes the least direct gap 2.33 eV, as in HSE06. The band gap in HSE06 is 2.30 eV, and without phonons nothing is absorbed between the two.", "The transition across r²SCAN+U+rVV10's least direct gap, at a point near k = (0, 0, 0.23), is weak: its Kane energy 2|p|²/m is 0.06 eV, as a mean over polarisations (0.09 across c and 0.00 along c). No transition at that point up to 3.0 eV higher has a mean Kane energy of 1 eV. But absorption is strong just above that gap, so the transition across the least direct gap doesn't describe the edge.", "The polarisations' onsets lie close together: their spread, from where one reaches 1 per μm to where all do, is 0.06 eV.", "Up to 9 eV, the mean ε₂, smoothed by 0.1 eV, has 5 peaks, of which the lowest in energy and the most prominent are 1.0 at 2.5 eV, 1.8 at 3.8 eV, 2.4 at 4.8 eV and 1.2 at 6.5 eV.", "The mean index doesn't rise from 656 nm to 486, where it is 1.90 and 1.74, so it has no Abbe number.", "Sunlight (AM1.5G) offers 8.9 mA/cm² above the band gap of 2.30 eV, of which a film 500 nm thick on a mirror, with no reflection at its front, absorbs 6.5. With only the radiative loss of a perfect absorber with that gap, a film's efficiency would be 12.0%.", "The remaining notes are on the crystal's structure and ground state.", "The crystal's relaxation began in space group P1 with 9 atoms in the primitive cell, and ended within 0.03 Å of the higher symmetry of space group P312."]}, "run_times": {"this_property": ["HSE06 single point with band energies (9 atoms, 48 k-points, bands at 7 k-points, spin-polarised): 2.6 min on 16 vCPUs (Intel Xeon).", "r²SCAN+U+rVV10 single point with independent-particle optics, 2 runs (9 atoms, 192 k-points, spin-polarised): 2.4 min (1 k-point for the optics, 27 empty bands) and 18 min (54 empty bands, k·p interpolation between the k-points) on 16 vCPUs (Intel Xeon).", "Together these used 6.2 vCPU-hours."]}}